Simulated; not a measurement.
{"formula": "La2GaSn2", "space_group": "C2/m", "property": "plasma frequency and Fermi velocity", "method": {"name": "r²SCAN", "program": "The DFT code and BoltzTraP2 26.3.1", "known_error": "In our tests on 28 metals, its plasma frequencies missed the measured ones by 13% in the median and were mostly too high, most of all in the magnets Fe and FeSn, at 1.7 and 2.6 times the measured."}, "notes": ["BoltzTraP2 interpolated the bands from 13208 irreducible k-points. The sums over the Fermi surface are at 300 K, without spin–orbit coupling. The plasma frequency is Drude's, unscreened. All electrons are taken to have one mean free path λ, which isn't calculated. Correlations that make electrons heavier are left out."], "caution": "Some of these results are doubtful; see the notes after them.", "structure": {"cell": {"a": 12.052, "b": 4.524, "c": 11.744, "beta": 113.44}, "sites": [["La", "4i", 0.0885, 0, 0.4055], ["La", "4i", 0.302, 0, 0.8497], ["Ga", "4i", 0.471, 0, 0.2167], ["Sn", "4i", 0.0689, 0, 0.9252], ["Sn", "4i", 0.3446, 0, 0.3635]], "relaxed_in": "r²SCAN", "starting_structure": "a calculated one from the Alexandria database"}, "values": {"plasma_frequency_eV": 1.43, "rms_fermi_velocity_1e5_m_per_s": 3.7, "resistivity_times_mean_free_path_1e-16_ohm_m2": 94.0, "lowest_plasma_frequency_eV": 1.19, "highest_plasma_frequency_eV": 1.55, "resistivity_times_mean_free_path_along_best_axis_1e-16_ohm_m2": 77.9, "resistivity_times_mean_free_path_along_worst_axis_1e-16_ohm_m2": 133}, "ground_state": {"method": "r²SCAN", "program": "dft", "energy_above_hull_meV_per_atom": 28, "magnetic_order": "none"}, "notes_on_the_results": {"notes": ["The plasma frequency is 1.55 eV at 11° from [101], 1.53 at 10° from [10−1] and 1.19 along b, with a root mean square of 1.43. On their own k-mesh, these sums have 0.17 states per eV and atom at the Fermi level.", "The resistivity times λ is 77.9 × 10⁻¹⁶ Ω m² along [101], 86.5 along [10−1] and 133 along b, with a harmonic mean of 94.0.", "In this method it has few carriers, whose number rests on a slight overlap of the bands, so these figures are only rough."]}, "run_times": {"this_property": ["r²SCAN single point with band energies, 17 runs (10 atoms, 180 k-points): from 13 s (bands at 69 k-points) to 1.7 min (bands at 2,334 k-points) on 16 vCPUs (AMD EPYC), summing to 17 min.", "BoltzTraP2, band interpolation and Boltzmann transport, 4 runs (10 atoms, 5 bands): from 2 s (216 irreducible k-points) to 10 s (1,566 irreducible k-points) on 4 vCPUs (AMD EPYC), summing to 18 s.", "BoltzTraP2, band interpolation and Boltzmann transport, 2 runs (10 atoms, 5 bands): 53 s (4,669 irreducible k-points) and 8.9 min (13,208 irreducible k-points) on 32 vCPUs.", "Together these used 9.8 vCPU-hours."]}}